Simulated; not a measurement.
{"formula": "Ba3PuNb2O9", "space_group": "P-3m1", "property": "magnetic ground state among collinear orders", "method": {"name": "r²SCAN", "program": "dft", "known_error": "On compounds of Ce, Yb and the actinides in our tests, it told rightly whether a magnet has a net moment or is an antiferromagnet in 29 of 41, and gave moments to 30 of 43 that have no magnetic order."}, "notes": ["The moments are spins alone, and a site's is that within a sphere whose radius is about 0.4 of its atom's shortest bond.", "The values with spin–orbit coupling rest on a further run, with no atom moved and the spins started along c. All the others leave it out. A small change in an actinide's spin doesn't show that the coupling matters little.", "A partly filled 5f shell has several states in r²SCAN, and a calculation can end in one that is up to 0.1 eV per atom above the lowest, with another gap and another ranking of the magnetic orders.", "The moments on plutonium are the spins alone, without the orbital moment, which opposes the spin and is usually as large or larger. The real moments on plutonium, and their order, may be quite different, or they may vanish. With five 5f electrons plutonium's real moment is about 1 μB at most, and with six it is zero, so a larger spin here doesn't mean a larger real moment.", "r²SCAN puts the filled 5f levels of plutonium too high and the empty ones too low, which can close a gap.", "Without a U, r²SCAN can turn an insulating oxide or halide with moments into a metal.", "r²SCAN can give a metal moments that are too large, or that the real one lacks, and can choose the wrong order."], "caution": "Some of these results are doubtful; see the notes after them.", "structure": {"cell": {"a": 5.932, "c": 7.439}, "sites": [["Ba", "1a", 0, 0, 0], ["Ba", "2d", "1/3", "2/3", 0.3186], ["Pu", "1b", 0, 0, 0.5], ["Nb", "2d", "1/3", "2/3", 0.8397], ["O", "3e", 0.5, 0, 0], ["O", "6i", 0.1747, 0.8253, 0.6893]], "relaxed_in": "r²SCAN", "starting_structure": "a calculated one from the Alexandria database"}, "values": {"magnetic_order": "antiferromagnetic", "kind_of_order_is_decided_in_this_method": true, "net_moment_μB_per_formula_unit": 0.0, "site_moments_μB": {"Pu": [4.15, -4.15], "Nb": [0.1, -0.1]}, "with_spin_orbit": {"sizes_of_spin_moments_μB": {"Pu": 3.95}}, "without_it_on_the_same_k_points": {"sizes_of_spin_moments_μB": {"Pu": 4.16}}, "list_of_orders": [{"order": "parallel spins", "energy_meV_per_magnetic_atom": 0}, {"order": "the ground state's order (spins opposed in none of the Pu–Pu pairs at 5.93 Å and all at 7.44 Å)", "energy_meV_per_magnetic_atom": 5.6}, {"order": "spins opposed in 2/3 of the Pu–Pu pairs at 5.93 Å and none at 7.44 Å", "energy_meV_per_magnetic_atom": 26}, {"order": "spins opposed in 2/3 of the Pu–Pu pairs at 5.93 Å and all at 7.44 Å", "energy_meV_per_magnetic_atom": 31}]}, "ground_state": {"method": "r²SCAN", "program": "dft", "energy_above_hull_meV_per_atom": 17}, "notes_on_the_results": {"notes": ["By their coarse meshes of k-points, the list's energies can be several meV off.", "Spins are parallel out to 5.93 Å, and opposed in all of the Pu–Pu pairs at 7.44 Å and in all at 9.51 Å. The spins form alternating (001) layers, 7.4 Å apart.", "This is the lowest state found from 13 collinear starts. The list's distances and energies, per Pu, are from rougher runs with fewer k-points, on the structure relaxed from parallel spins. With the full k-points, and relaxed only where that promised a gain, this state lies 19.7 meV per Pu below parallel spins. Relaxing this order promised next to no gain, so its structure is the one to which the parallel start relaxed.", "Spin–orbit coupling takes the ground state's density of states at the Fermi level from 0.19 to 0.23 per eV per atom."]}}